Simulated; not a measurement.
{"formula": "HfOS", "space_group": "P4/nmm", "property": "relaxed structure and formation energy", "method": {"name": "r²SCAN", "program": "dft", "known_error": "On oxides and halides in our tests, it missed measured formation enthalpies by 0.07 eV per atom and volumes by 1% on average. Its competing phases and elements may have used any of our builds. Put on one zero, their energies agreed within 0.13 meV per atom in nine of ten, but about one magnetic run in fifty ended in another state."}, "notes": ["A learned potential took the relaxation's first steps, and DFT finished it. No distortion of lower symmetry was looked for, except any that an order of spins or orbitals brings, so the crystal may be unstable against one.", "The values with spin–orbit coupling rest on a further run, with no atom moved. All the others leave it out.", "The hull is built from a list of measured and predicted phases of these elements, in the same method. Most of those were relaxed by a learned potential and then loosely by DFT, which in a few left the potential's cell as it was.", "In our tests the cohesive energies of 22 transition metals missed by 0.4 eV per atom on average, and a compound carries its elements' errors in proportion.", "The formation energy is relative to hcp Hf, O₂ molecules and orthorhombic S₈.", "The relaxed crystal is itself among the listed phases, one from the Materials Project.", "The gap in r²SCAN is typically 20 to 30% too narrow, by our tests.", "With spin–orbit coupling a gap in r²SCAN is usually too narrow, so it needn't be nearer the real one than the gap without."], "values": {"formation_energy_eV_per_atom": -2.751, "energy_above_hull_meV_per_atom": 56, "cohesive_energy_eV_per_atom": 6.8, "band_gap_eV": 1.52, "gap_is_direct": true, "least_direct_gap_eV": 1.52, "density_g_per_cm3": 9.3, "volume_Å3_per_atom": 13.49, "magnetic_order": "none", "formation_energy_with_spin_orbit_eV_per_atom": -2.744, "band_gap_with_spin_orbit_eV": 1.42, "least_direct_gap_with_spin_orbit_eV": 1.42, "dimensions_of_bonding": 3, "is_polar": false, "nearest_neighbours_Å": {"Hf–O": 2.18, "Hf–S": 2.75}, "neighbours": {"Hf": "4 O at 2.18 Å and 5 S (1 at 2.75 and 4 at 2.76 Å) [1 more S at 3.60 Å]", "O": "4 Hf at 2.18 Å", "S": "5 Hf (1 at 2.75 and 4 at 2.76 Å)"}, "shortest_distances_of_other_pairs_Å": {"Hf–Hf": 3.55}, "lowest_mixture_of_other_formulas": [{"formula": "HfO2", "space_group": "P2_1/c", "share_of_atoms": 0.5, "formation_energy_eV_per_atom": -3.802, "structure_is_from": "the Materials Project"}, {"formula": "HfS2", "space_group": "P-3m1", "share_of_atoms": 0.5, "formation_energy_eV_per_atom": -1.804, "structure_is_from": "the Materials Project"}], "energy_above_that_mixture_meV_per_atom": 52}, "structure": {"origin_choice": 2, "cell": {"a": 3.568, "c": 6.355}, "sites": [["Hf", "2c", 0.25, 0.25, 0.1962], ["O", "2a", 0.75, 0.25, 0], ["S", "2c", 0.25, 0.25, 0.6291]], "relaxed_in": "r²SCAN", "before_relaxation": {"source": "a calculated one from the Materials Project", "space_group": "P4/nmm", "origin_choice": 2, "cell": {"a": 3.577, "c": 6.363}, "sites": [["Hf", "2c", 0.25, 0.25, 0.1965], ["O", "2a", 0.75, 0.25, 0], ["S", "2c", 0.25, 0.25, 0.6274]]}}, "notes_on_the_results": {"notes": ["Through its 4 O and 5 S, Hf shares faces with 4 Hf, edges with 8 Hf, and corners with 4 Hf.", "The crystal lies 56 meV per atom above another structure of this formula, one from the Materials Project in space group P2_13. That structure has a formation energy of −2.807 eV per atom and 15.3 Å³ per atom, and is listed with 12 atoms in its primitive cell. On its own mesh of k-points, that structure's gap is 3.3 eV in r²SCAN. The Materials Project or the COD lists a sample in that space group.", "No moments survive from a start with parallel spins.", "The band gap is direct, at Γ."]}, "run_times": {"relaxation_and_ground_state": ["The learned potential PET-MAD, first guess at the structure, which DFT may not use (6 atoms): 13 s on 4 vCPUs (AMD EPYC).", "r²SCAN single point, 3 runs (6 atoms): from 6 s (64 k-points) to 8 s (486 k-points) on 4 vCPUs (AMD EPYC), summing to 22 s.", "r²SCAN relaxation (6 atoms, 128 k-points, 5 steps): 7 s on 4 vCPUs (AMD EPYC).", "r²SCAN single point with band energies, 2 runs (6 atoms, 128 k-points): 5 s (bands at 3 k-points) and 6 s (bands at 88 k-points) on 4 vCPUs (AMD EPYC).", "r²SCAN+SOC single point with band energies (6 atoms, 64 k-points, bands at 9 k-points): 9 s on 4 vCPUs (AMD EPYC).", "r²SCAN+SOC single point with band energies (6 atoms, 64 k-points, with a search for the band edges over many further k-points): 6 s on 16 vCPUs (AMD EPYC).", "Together these used 5.7 vCPU-minutes."]}}